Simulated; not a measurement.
{"formula": "Sr2SnO4", "space_group": "P4_2/ncm", "property": "core-level shift in X-ray photoemission", "of": {"line": "O 1s", "reference": "IrO₂, in space group 136"}, "method": {"name": "r²SCAN without spin–orbit coupling, with a core electron taken out of one atom in a supercell of 112 atoms, and the valence electrons relaxed (ΔSCF). Our own script subtracts the reference crystal's result", "program": "VASP 6.6.1, with our DFT code and pydefect 0.10.1 for a charged supercell's images", "known_error": "In our tests on 16 lines of oxides with a gap, 11 shifts were 0.4 to 1.5 eV above the measured ones, by 1.1 on average, and the others, which were Ti's and those of the narrow-gap Bi₂O₂Se, were up to 0.8 below them."}, "notes": ["The hole leaves the supercell charged. The screening part includes a correction of +0.47 eV for its periodic images, with the electrons' permittivity of 3.6 that our DFT code gives in r²SCAN.", "Counted from the valence band's top, as the known error's measurements of such crystals are too, a shift tells as much of that top as of the atom's charge. Counted from the Fermi level, as most spectra are, the line would lie higher by up to that top's real distance from the conduction band. The top is r²SCAN's, whose error differs between kinds of state, so a small shift between two crystals with unlike tops may be the functional's.", "The sites of O are numbered as the structure lists them, and a value without a site is the mean over its atoms.", "A positive shift is a higher binding energy than the reference's. The initial-state part is from the level's depth in the ground state, and the screening part is positive where the hole is screened less well than in the reference. Satellites, vibrations and surfaces are left out.", "The level's depth is from the crystal's own cell, and the screening part from two runs of the supercell with the same settings, with the hole and without. There the hole's atom is a species of its own, and the others may have softer PAW files.", "The reference was calculated at its measured structure.", "The remaining notes are on the crystal's structure and ground state.", "The gap in r²SCAN is typically 20 to 30% too narrow, by our tests."], "values": {"binding_energy_from_the_valence_band_top_eV": 527.76, "binding_energy_shift_eV": -2.24, "initial_state_part_eV": -3.89, "screening_part_eV": 1.66, "binding_energy_from_the_valence_band_top_by_site_eV": {"O1": 528.16, "O2": 528.05, "O3": 527.42}, "binding_energy_shift_by_site_eV": {"O1": -1.84, "O2": -1.95, "O3": -2.58}, "initial_state_part_by_site_eV": {"O1": -3.62, "O2": -3.69, "O3": -4.13}, "screening_part_by_site_eV": {"O1": 1.78, "O2": 1.74, "O3": 1.55}, "counted_from": "the valence band's top", "reference_counted_from": "the Fermi level"}, "structure": {"origin_choice": 2, "cell": {"a": 5.772, "c": 12.503}, "sites": [["Sr", "8i", 0.0116, 0.0116, 0.1468], ["Sn", "4c", 0, 0, 0.5], ["O", "4a", 0.75, 0.25, 0], ["O", "4e", 0.25, 0.25, 0.4753], ["O", "8i", 0.0364, 0.0364, 0.6628]], "relaxed_in": "r²SCAN", "starting_structure": "a calculated one from the Materials Project"}, "ground_state": {"method": "r²SCAN", "program": "our DFT code", "energy_above_hull_meV_per_atom": 0, "magnetic_order": "none"}, "run_times": {"this_property": ["Our DFT code, r²SCAN DFPT permittivity and Born charges with their ground state (28 atoms, 32 k-points, further k-points of its own for the field's response): 17 s on 16 vCPUs (AMD EPYC).", "pydefect, image-charge correction: 1 s on 4 vCPUs (Intel Xeon).", "Its runs, timed or not, include those on its reference."]}}